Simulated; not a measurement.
{"formula": "CaAsO2Br", "space_group": "P2_1/m", "property": "effective masses", "method": {"name": "r²SCAN without spin–orbit coupling or phonons, as the bare bands' conductivity masses, averaged over each edge's carriers at 300 K", "program": "The DFT code and BoltzTraP2 26.3.1", "known_error": "In our tests against HSE06 with spin–orbit coupling, r²SCAN's mean masses were 8% off for the electrons of 12 semiconductors and 13% off for the holes of nine, which were mostly too light."}, "notes": ["A carrier's mass is the harmonic mean over directions.", "The distance to the next band is the least at one k-point, among the states within 0.1 eV of the edge.", "Coordinates of k are in the reciprocal axes of the conventional cell.", "The remaining notes are on the crystal's structure and ground state.", "The gap in r²SCAN is typically 20 to 30% too narrow, by our tests."], "values": {"electron_mass_mₑ": 0.93, "electron_masses_by_direction_mₑ": {"along b": 0.4, "at 5° from [10−1]": 1.5, "at 8° from [101]": 16}, "electron_density_of_states_mass_mₑ": 4.4, "effective_density_of_conduction_states_at_300_K_per_cm3": 2.3e+20, "conduction_bottom_at": "near k = (0.24, 0.36, 0.32)", "distance_to_the_next_conduction_band_eV": 0.62, "hole_mass_mₑ": 1.3, "hole_masses_by_direction_mₑ": {"at 5° from [101]": 0.97, "along b": 1.4, "at 2° from [10−1]": 1.8}, "hole_density_of_states_mass_mₑ": 1.9, "effective_density_of_valence_states_at_300_K_per_cm3": 6.7e+19, "valence_top_at": "near k = (0.32, 0, 0.25)", "distance_to_the_next_valence_band_eV": 0.77}, "structure": {"cell": {"a": 6.791, "b": 4.048, "c": 7.107, "beta": 104.51}, "sites": [["Ca", "2e", 0.1865, 0.25, 0.4282], ["As", "2e", 0.1304, 0.25, 0.9097], ["O", "2e", 0.9566, 0.25, 0.0738], ["O", "2e", 0.9813, 0.25, 0.6669], ["Br", "2e", 0.5656, 0.25, 0.2986]], "relaxed_in": "r²SCAN", "starting_structure": "a calculated one from the Open Quantum Materials Database"}, "ground_state": {"method": "r²SCAN", "program": "dft", "energy_above_hull_meV_per_atom": 29, "magnetic_order": "none"}, "run_times": {"this_property": ["r²SCAN single point with band energies, 2 runs (10 atoms, 54 k-points): 10 s (bands at 2 k-points) and 16 s (bands at 84 k-points) on 4 vCPUs (Intel Xeon).", "r²SCAN single point with band energies, 4 runs (10 atoms, 54 k-points): from 9 s (bands at 284 k-points) to 15 s (bands at 320 k-points) on 16 vCPUs (Intel Xeon), summing to 44 s.", "BoltzTraP2, band interpolation and Boltzmann transport (10 atoms, 3 bands, 590 irreducible k-points): 4 s on 4 vCPUs (AMD EPYC).", "Together these used 14 vCPU-minutes."]}}